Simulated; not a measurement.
{"formula": "Sc3OsC4", "space_group": "C2/m", "property": "plasma frequency and Fermi velocity", "method": {"name": "r²SCAN", "program": "The DFT code and BoltzTraP2 26.3.1", "known_error": "In our tests on 28 metals, its plasma frequencies missed the measured ones by 13% in the median and were mostly too high, most of all in the magnets Fe and FeSn, at 1.7 and 2.6 times the measured."}, "notes": ["BoltzTraP2 interpolated the bands from 2527 irreducible k-points. The sums over the Fermi surface are at 300 K, without spin–orbit coupling. The plasma frequency is Drude's, unscreened. All electrons are taken to have one mean free path λ, which isn't calculated. Correlations that make electrons heavier are left out."], "structure": {"cell": {"a": 12.795, "b": 4.465, "c": 6.703, "beta": 105.2}, "sites": [["Sc", "2a", 0, 0, 0], ["Sc", "2c", 0, 0, 0.5], ["Sc", "4i", 0.3079, 0, 0.4036], ["Sc", "4i", 0.3104, 0, 0.9056], ["Os", "4i", 0.4996, 0, 0.2648], ["C", "8j", 0.1276, 0.1613, 0.3151], ["C", "8j", 0.1287, 0.1608, 0.813]], "relaxed_in": "r²SCAN", "starting_structure": "a measured one from the Crystallography Open Database"}, "values": {"plasma_frequency_eV": 2.91, "rms_fermi_velocity_1e5_m_per_s": 4.29, "resistivity_times_mean_free_path_1e-16_ohm_m2": 26.8, "lowest_plasma_frequency_eV": 1.85, "highest_plasma_frequency_eV": 4.18, "resistivity_times_mean_free_path_along_best_axis_1e-16_ohm_m2": 13.4, "resistivity_times_mean_free_path_along_worst_axis_1e-16_ohm_m2": 55.8}, "ground_state": {"method": "r²SCAN", "program": "dft", "energy_above_hull_meV_per_atom": 0, "magnetic_order": "none"}, "notes_on_the_results": {"notes": ["The plasma frequency is 4.18 eV along b, 2.10 at 5° from c and 1.85 at 5° from the normal to the bc plane, with a root mean square of 2.91. On their own k-mesh, these sums have 0.20 states per eV and atom at the Fermi level.", "The resistivity times λ is 13.4 × 10⁻¹⁶ Ω m² along b, 51.6 at 13° from c and 55.8 at 13° from the normal to the bc plane, with a harmonic mean of 26.8."]}, "run_times": {"this_property": ["r²SCAN single point with band energies, 8 runs (16 atoms, 240 k-points): from 20 s (bands at 121 k-points) to 55 s (bands at 1,264 k-points) on 16 vCPUs, summing to 5.0 min.", "BoltzTraP2, band interpolation and Boltzmann transport, 4 runs (16 atoms, 4 bands): from 3 s (121 irreducible k-points) to 34 s (2,527 irreducible k-points) on 4 vCPUs (AMD EPYC), summing to 46 s.", "Together these used 83 vCPU-minutes."]}}